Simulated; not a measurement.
{"formula": "TiNiSn", "space_group": "F-43m", "property": "Seebeck coefficient against doping and temperature", "of": {"carriers": "electrons"}, "method": {"name": "Boltzmann equation at a constant relaxation time, on HSE06's bands with spin–orbit coupling, as our own script fitted them to its levels and r²SCAN's", "program": "The DFT code and BoltzTraP2 26.3.1", "known_error": "In our tests on 16 doped crystals with gaps under 1 eV in r²SCAN, it missed 66 measured coefficients by 20 μV/K in the median, and nine in ten by under 70."}, "notes": ["BoltzTraP2 interpolated the bands from 170 k-points that symmetry leaves distinct, and misses further points near the edges by about 2 meV.", "In an intermetallic compound of a transition metal, HSE06 can make the gap far too wide.", "The undoped values hang on the gap, and the coefficient above all on the assumption that electrons and holes have the same relaxation time. At 300 K they hold only for a perfect crystal, since a real one's defects can outnumber so few carriers. At 300 K the coefficient can be tens of μV/K off, since the sums count no state over 18 kT from the Fermi level.", "Each mass is that of one parabolic band with as many electrons and the same conductivity or Seebeck coefficient. Those are of the electrons alone, and count the undoped crystal's own among them.", "While one sign of carrier conducts, the coefficient depends on how the relaxation time changes with energy, and not on its length. The second set of values has scattering in proportion to the density of states, which in doped crystals missed measurements by more, nearly always falling short, and sometimes had the wrong sign.", "The highest power factor is sought among the dopings of 10¹⁷ to 10²¹ per cm³ that give the coefficient the carriers' own sign, and leave the Fermi level within 0.5 eV of the gap.", "Doping only moves the Fermi level in the static crystal's bands, which is crude at 10²¹ per cm³. Phonon drag and polarons are left out, and whether the crystal can be so doped or so heated isn't calculated.", "The remaining notes are on the crystal's structure and ground state.", "In an intermetallic compound, boride, carbide or silicide of a transition metal, the gap in r²SCAN can be too wide as well as too narrow."], "caution": "The crystal's structure or ground state is in some doubt; see the notes after the results.", "values": {"net_doping_per_cm3": [1e+18, 1e+19, 1e+20, 1e+21], "seebeck_coefficient_microvolt_per_K": {"300 K": [-546, -349, -164, -46], "600 K": [-415, -434, -246, -89], "900 K": [-132, -268, -292, -126]}, "seebeck_coefficient_with_scattering_by_density_of_states_microvolt_per_K": {"300 K": [-498, -302, -122, -23], "600 K": [-489, -385, -196, -49], "900 K": [-283, -328, -240, -75]}, "conductivity_over_relaxation_time_1e18_per_ohm_m_s": {"300 K": [0.048, 0.48, 4.7, 40], "600 K": [0.074, 0.45, 4.4, 39], "900 K": [0.65, 0.81, 4.2, 37]}, "undoped_seebeck_coefficient_microvolt_per_K": {"300 K": -385, "600 K": -174, "900 K": -111}, "undoped_seebeck_coefficient_with_scattering_by_density_of_states_microvolt_per_K": {"300 K": -833, "600 K": -412, "900 K": -274}, "undoped_conductivity_over_relaxation_time_1e18_per_ohm_m_s": {"300 K": 6e-05, "600 K": 0.053, "900 K": 0.64}, "undoped_carriers_of_each_sign_per_cm3": {"300 K": 870000000000000.0, "600 K": 7.8e+17, "900 K": 9.8e+18}, "fermi_level_above_the_conduction_band_bottom_eV": {"300 K": [-0.1, -0.04, 0.04, 0.22], "600 K": [-0.24, -0.14, -0.01, 0.21], "900 K": [-0.25, -0.22, -0.07, 0.19]}, "conductivity_mass_in_electron_masses": {"300 K": [0.59, 0.59, 0.6, 0.7], "600 K": [0.63, 0.63, 0.64, 0.72], "900 K": [0.67, 0.67, 0.68, 0.76]}, "seebeck_mass_in_electron_masses": {"300 K": [1.5, 1.5, 1.5, 1.6], "600 K": [1.5, 1.5, 1.5, 1.6], "900 K": [1.5, 1.5, 1.6, 1.6]}, "highest_power_factor_over_relaxation_time_1e10_W_per_m_K2_s": {"300 K": 13, "600 K": 34, "900 K": 60}, "doping_at_that_power_factor_per_cm3": {"300 K": 2e+20, "600 K": 4e+20, "900 K": 8e+20}, "seebeck_coefficient_at_that_power_factor_microvolt_per_K": {"300 K": -135, "600 K": -140, "900 K": -143}, "gap_of_these_bands_eV": 0.6}, "structure": {"cell": {"a": 5.905}, "sites": [["Ti", "4a", 0, 0, 0], ["Ni", "4c", 0.25, 0.25, 0.25], ["Sn", "4b", 0.5, 0.5, 0.5]], "relaxed_in": "r²SCAN", "starting_structure": "a calculated one from the Materials Project"}, "ground_state": {"method": "r²SCAN", "program": "dft", "energy_above_hull_meV_per_atom": 0, "magnetic_order": "none"}, "notes_on_the_results": {"notes": ["The bands are r²SCAN's, corrected by a fit to HSE06's own levels at 58 k-points. Near the edges the fit misses a point that is left out of it by about 5 meV, on average.", "The bands have a gap of 0.60 eV, against a gap of 0.54 eV in r²SCAN with spin–orbit coupling.", "Within 0.3 eV of their bottom, the conduction bands have minima at X (3 valleys). Valleys with a barrier of under 15 meV between them count as one.", "The undoped crystal's own electrons and holes change the coefficient by 10 μV/K or more up to 10¹⁸ per cm³ at 600 K and up to 10¹⁹ at 900 K, and the second set's often at heavier doping and lower temperature too. Those values hang on the gap, and on giving electrons and holes the same relaxation time.", "The remaining notes are on the crystal's structure and ground state.", "Learned potentials relaxed some other structures of this formula and put them higher, and DFT didn't calculate them, so one may still be lower."]}, "run_times": {"this_property": ["r²SCAN+SOC single point with band energies, 5 runs (3 atoms, 7×7×7 k-mesh): from 6 s (bands at 10 k-points) to 29 s (bands at 65 k-points) on 4 vCPUs, summing to 63 s.", "Gaussian-process model of a hybrid's correction to the bands, 3 runs: 2 s each on 4 vCPUs (AMD EPYC), summing to 6 s.", "HSE06+SOC single point with band energies, 2 runs (3 atoms, 5×5×5 k-mesh, light settings): 31 s (bands at 20 k-points) and 41 s (bands at 28 k-points) on 16 vCPUs (Intel Xeon).", "BoltzTraP2, band interpolation and Boltzmann transport (3 atoms, 10 bands, 170 irreducible k-points): 16 s on 4 vCPUs (AMD EPYC).", "BoltzTraP2, band interpolation and search for valleys (3 atoms, 10 bands, 170 irreducible k-points): 8 s on 4 vCPUs (AMD EPYC).", "Together these used 25 vCPU-minutes."]}}